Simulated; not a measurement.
{"formula": "Ag4(SO4)Te", "space_group": "P2_13", "property": "band gap under pressure", "method": {"name": "r²SCAN, from cells of slightly less and more volume with the shape and atoms relaxed, at 0 K", "program": "dft", "known_error": "In our tests of r²SCAN on nine mostly stiff crystals without moments, the gap's dE/d ln V was on average 1.0 eV from the measured one and its dE/dP 7 meV per GPa, though a soft crystal's error per GPa can be many times that."}, "notes": ["The slopes leave out spin–orbit coupling, which can change them.", "The remaining notes are on the crystal's structure and ground state.", "A crystal with this formula and space group has been made, but this one began from another, predicted structure, and needn't have the same arrangement of atoms.", "r²SCAN puts Cu's and Ag's filled d levels too high, so such a compound's gap is typically 0.8 to 1.5 eV too narrow, and can close."], "values": {"gap_slope_with_pressure_meV_per_GPa": 91.0, "gap_slope_with_log_volume_eV": -4.0, "least_direct_gap_slope_with_log_volume_eV": -3.13, "hydrostatic_bulk_modulus_GPa": 43.9}, "structure": {"cell": {"a": 8.741}, "sites": [["Ag", "4a", 0.2593, 0.2593, 0.2593], ["Ag", "12b", 0.0418, 0.6524, 0.2756], ["Te", "4a", 0.5709, 0.5709, 0.5709], ["S", "4a", 0.8763, 0.8763, 0.8763], ["O", "4a", 0.9731, 0.9731, 0.9731], ["O", "12b", 0.0299, 0.2627, 0.7106]], "relaxed_in": "r²SCAN", "starting_structure": "a calculated one from the Open Quantum Materials Database"}, "ground_state": {"method": "r²SCAN", "program": "dft", "energy_above_hull_meV_per_atom": 0, "band_gap_eV": 1.26, "band_gap_with_spin_orbit_eV": 1.22, "magnetic_order": "none"}, "notes_on_the_results": {"notes": ["With 2% less and more volume (steps of 0.02 in ln V), and the shape and atoms relaxed, the pressure changes by +0.94 and −0.81 GPa, which is a bulk modulus of 43.9 GPa.", "The r²SCAN gap changes by +79 meV when squeezed and by −81 meV when stretched, so dE/d ln V is −4.00 eV and dE/dP is 91.0 meV per GPa.", "The least direct gap changes by +59 meV when squeezed and by −66 meV when stretched, so its dE/d ln V is −3.13 eV and its dE/dP is 71.2 meV per GPa."]}, "run_times": {"this_property": ["r²SCAN relaxation in a fixed cell, 3 runs (40 atoms, 54 k-points): from 30 s (4 steps) to 63 s (7 steps) on 16 vCPUs (AMD EPYC), summing to 2.5 min.", "r²SCAN single point with band energies, 3 runs (40 atoms, 3×3×3 k-mesh, bands at 8 k-points): 14 to 16 s each on 16 vCPUs (AMD EPYC), summing to 45 s.", "Together these used 51 vCPU-minutes."]}}